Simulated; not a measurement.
{"formula": "Ca2BiAlO6", "space_group": "P2_1/c", "property": "band gap under pressure", "method": {"name": "r²SCAN, from cells of slightly less and more volume with the shape and atoms relaxed, at 0 K", "program": "dft", "known_error": "In our tests of r²SCAN on nine mostly stiff crystals without moments, the gap's dE/d ln V was on average 1.0 eV from the measured one and its dE/dP 7 meV per GPa, though a soft crystal's error per GPa can be many times that."}, "notes": ["The slopes leave out spin–orbit coupling, which can change them.", "The remaining notes are on the crystal's structure and ground state.", "The gap in r²SCAN is typically 20 to 30% too narrow, by our tests."], "structure": {"cell": {"a": 5.437, "b": 5.564, "c": 9.443, "beta": 124.83}, "sites": [["Ca", "4e", 0.2639, 0.0507, 0.751], ["Bi", "2a", 0, 0, 0], ["Al", "2d", 0.5, 0, 0.5], ["O", "4e", 0.1679, 0.0305, 0.2618], ["O", "4e", 0.2614, 0.694, 0.048], ["O", "4e", 0.3599, 0.2152, 0.0502]], "relaxed_in": "r²SCAN", "starting_structure": "a calculated one from the Alexandria database"}, "values": {"gap_slope_with_pressure_meV_per_GPa": 47.3, "gap_slope_with_log_volume_eV": -7.59, "least_direct_gap_slope_with_log_volume_eV": -8.21, "hydrostatic_bulk_modulus_GPa": 160}, "ground_state": {"method": "r²SCAN", "program": "dft", "energy_above_hull_meV_per_atom": 16, "band_gap_eV": 2.31, "band_gap_with_spin_orbit_eV": 2.34, "magnetic_order": "none"}, "notes_on_the_results": {"notes": ["With 2% less and more volume (steps of 0.02 in ln V), and the shape and atoms relaxed, the pressure changes by +3.35 and −3.07 GPa, which is a bulk modulus of 160 GPa. Each 1% of volume changes a by 0.34%, b by 0.31% and c by 0.34%, and the angles too.", "The r²SCAN gap changes by +154 meV when squeezed and by −149 meV when stretched, so dE/d ln V is −7.59 eV and dE/dP is 47.3 meV per GPa.", "The least direct gap changes by +167 meV when squeezed and by −162 meV when stretched, so its dE/d ln V is −8.21 eV and its dE/dP is 51.2 meV per GPa."]}, "run_times": {"this_property": ["r²SCAN relaxation in a fixed cell, 9 runs (20 atoms, 168 k-points): from 10 s (2 steps) to 29 s (4 steps) on 16 vCPUs (AMD EPYC), summing to 2.5 min.", "r²SCAN single point with band energies, 3 runs (20 atoms, 36 k-points): from 7 s (bands at 47 k-points) to 11 s (bands at 67 k-points) on 16 vCPUs (AMD EPYC), summing to 27 s.", "Together these used 48 vCPU-minutes."]}}